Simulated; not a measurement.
{"formula": "Ca13Rh2", "space_group": "P-1", "property": "electric field gradients and quadrupole couplings", "method": {"name": "r²SCAN", "program": "dft", "known_error": "In our tests on 74 crystals, 83 quadrupole couplings of various elements lay typically 10% from the measured ones, and within 25% four times in five, though small ones can be far off."}, "notes": ["The gradients are for atoms at rest. Vzz is the tensor's principal value of largest size. A coupling is the size of eQVzz/h, for the isotope's tabulated quadrupole moment Q (Stone, IAEA, INDC(NDS)-0833, 2021). A site's number counts its element's sites in the structure's order."], "caution": "Some of these results are doubtful; see the notes after them.", "structure": {"cell": {"a": 6.852, "b": 8.876, "c": 10.484, "alpha": 65.03, "beta": 83.72, "gamma": 82.32}, "sites": [["Ca", "1a", 0, 0, 0], ["Ca", "2i", 0.0814, 0.8505, 0.6933], ["Ca", "2i", 0.147, 0.6958, 0.3833], ["Ca", "2i", 0.2305, 0.5403, 0.0763], ["Ca", "2i", 0.3052, 0.3799, 0.7685], ["Ca", "2i", 0.38, 0.2285, 0.4659], ["Ca", "2i", 0.4645, 0.0734, 0.1559], ["Rh", "2i", 0.1935, 0.1147, 0.7309]], "relaxed_in": "r²SCAN", "starting_structure": "a calculated one from the Alexandria database"}, "values": {"sites": {"Ca1": {"Vzz_1e21_V_per_m2": -3.88, "asymmetry": 0.04, "Vzz_axis": "towards a neighbouring Rh", "isotope": "43Ca", "quadrupole_coupling_size_MHz": 3.83, "highest_NQR_line_MHz": 0.821}, "Ca2": {"Vzz_1e21_V_per_m2": -1.97, "asymmetry": 0.11, "Vzz_axis": "towards a neighbouring Rh", "isotope": "43Ca", "quadrupole_coupling_size_MHz": 1.94, "highest_NQR_line_MHz": 0.416}, "Ca3": {"Vzz_1e21_V_per_m2": -1.86, "asymmetry": 0.25, "Vzz_axis": "towards a neighbouring Rh", "isotope": "43Ca", "quadrupole_coupling_size_MHz": 1.84, "highest_NQR_line_MHz": 0.391}, "Ca4": {"Vzz_1e21_V_per_m2": -0.31, "asymmetry": 0.76, "Vzz_axis": "towards a neighbouring Ca", "isotope": "43Ca", "quadrupole_coupling_size_MHz": 0.308, "highest_NQR_line_MHz": 0.062}, "Ca5": {"Vzz_1e21_V_per_m2": -2.05, "asymmetry": 0.05, "Vzz_axis": "towards a neighbouring Rh", "isotope": "43Ca", "quadrupole_coupling_size_MHz": 2.02, "highest_NQR_line_MHz": 0.433}, "Ca6": {"Vzz_1e21_V_per_m2": -2.06, "asymmetry": 0.16, "Vzz_axis": "towards a neighbouring Rh", "isotope": "43Ca", "quadrupole_coupling_size_MHz": 2.03, "highest_NQR_line_MHz": 0.434}, "Ca7": {"Vzz_1e21_V_per_m2": -1.92, "asymmetry": 0.05, "Vzz_axis": "towards a neighbouring Rh", "isotope": "43Ca", "quadrupole_coupling_size_MHz": 1.9, "highest_NQR_line_MHz": 0.407}, "Rh": {"Vzz_1e21_V_per_m2": -0.7, "asymmetry": 0.8}}}, "ground_state": {"method": "r²SCAN", "program": "dft", "energy_above_hull_meV_per_atom": 6, "magnetic_order": "none"}, "notes_on_the_results": {"notes": ["At Ca4, a coarser mesh of k-points changes the gradient by 6%.", "At Rh, a coarser mesh of k-points may change the gradient by up to a quarter, or by 0.04 × 10²¹ V/m² where it is small."]}, "run_times": {"this_property": ["r²SCAN single point with electric field gradients, 2 runs (15 atoms): 20 s (180 k-points) and 53 s (336 k-points) on 16 vCPUs (AMD EPYC)."]}}